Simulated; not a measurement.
{"formula": "ScGaO3", "space_group": "R-3", "property": "Seebeck coefficient against doping and temperature", "of": {"carriers": "holes"}, "method": {"name": "Boltzmann equation at a constant relaxation time, on r²SCAN's bands with spin–orbit coupling", "program": "The DFT code and BoltzTraP2 26.3.1", "known_error": "In our only tests with gaps over 1 eV in r²SCAN, on three oxides and TiCoSb, whose gaps reach 2.2 eV, it fell short of all 14 measured coefficients, typically by a third."}, "notes": ["BoltzTraP2 interpolated the bands from 321 k-points that symmetry leaves distinct, and misses further points near the edges by about 2 meV.", "Each mass is that of one parabolic band with as many holes and the same conductivity or Seebeck coefficient.", "The values without an axis are for grains of all orientations side by side.", "While one sign of carrier conducts, the coefficient depends on how the relaxation time changes with energy, and not on its length. The second set of values has scattering in proportion to the density of states, which in doped crystals missed measurements by more, nearly always falling short, and sometimes had the wrong sign.", "Doping only moves the Fermi level in the static crystal's bands, which is crude at 10²¹ per cm³. Phonon drag and polarons are left out, and whether the crystal can be so doped or so heated isn't calculated.", "The remaining notes are on the crystal's structure and ground state.", "The gap in r²SCAN is typically 20 to 30% too narrow, by our tests."], "caution": "Some of these results are doubtful; see the notes after them.", "values": {"net_doping_per_cm3": [1e+18, 1e+19, 1e+20, 1e+21], "seebeck_coefficient_microvolt_per_K": {"300 K": [788, 590, 392, 201], "600 K": [859, 660, 462, 265], "900 K": [896, 698, 500, 302]}, "seebeck_coefficient_with_scattering_by_density_of_states_microvolt_per_K": {"300 K": [726, 528, 331, 147], "600 K": [818, 619, 422, 227], "900 K": [869, 671, 472, 276]}, "seebeck_coefficient_by_axis_microvolt_per_K": {"a": {"300 K": [789, 591, 393, 201], "600 K": [855, 656, 458, 261], "900 K": [890, 691, 493, 295]}, "c": {"300 K": [784, 586, 389, 200], "600 K": [869, 670, 472, 277], "900 K": [912, 714, 516, 319]}}, "conductivity_over_relaxation_time_1e18_per_ohm_m_s": {"300 K": [0.013, 0.13, 1.3, 12], "600 K": [0.0094, 0.094, 0.93, 9.0], "900 K": [0.0072, 0.072, 0.72, 7.0]}, "conductivity_over_relaxation_time_by_axis_1e18_per_ohm_m_s": {"a": {"300 K": [0.015, 0.14, 1.4, 14], "600 K": [0.01, 0.1, 1.0, 9.7], "900 K": [0.0076, 0.076, 0.76, 7.3]}, "c": {"300 K": [0.011, 0.11, 1.1, 10], "600 K": [0.0079, 0.079, 0.78, 7.6], "900 K": [0.0065, 0.065, 0.64, 6.3]}}, "fermi_level_below_the_valence_band_top_eV": {"300 K": [-0.18, -0.12, -0.06, 0.01], "600 K": [-0.41, -0.29, -0.17, -0.05], "900 K": [-0.67, -0.49, -0.31, -0.13]}, "conductivity_mass_in_electron_masses": {"300 K": [2.1, 2.1, 2.1, 2.3], "600 K": [3.0, 3.0, 3.0, 3.1], "900 K": [3.9, 3.9, 3.9, 4.0]}, "seebeck_mass_in_electron_masses": {"300 K": [9.8, 9.8, 9.8, 9.7], "600 K": [8.5, 8.5, 8.4, 8.3], "900 K": [7.6, 7.6, 7.6, 7.4]}, "highest_power_factor_over_relaxation_time_1e10_W_per_m_K2_s": {"300 K": 50, "600 K": 63, "900 K": 64}, "doping_at_that_power_factor_per_cm3": {"300 K": 1e+21, "600 K": 1e+21, "900 K": 1e+21}, "seebeck_coefficient_at_that_power_factor_microvolt_per_K": {"300 K": 201, "600 K": 265, "900 K": 302}, "gap_of_these_bands_eV": 4.9}, "structure": {"cell": {"a": 5.157, "c": 13.856}, "sites": [["Sc", "6c", 0, 0, 0.141], ["Ga", "6c", 0, 0, 0.3519], ["O", "18f", 0.0158, 0.3099, 0.2529]], "relaxed_in": "r²SCAN", "starting_structure": "a calculated one from the Alexandria database"}, "ground_state": {"method": "r²SCAN", "program": "dft", "energy_above_hull_meV_per_atom": 56, "magnetic_order": "none"}, "notes_on_the_results": {"notes": ["The bands have a gap of 4.90 eV, against a gap of 4.90 eV without spin–orbit coupling.", "Within 0.3 eV of their top, the valence bands have maxima at a point near k = (0.52, −0.19, 0.29) (6 valleys), at a point near k = (0.23, −0.14, 0.23) (6 valleys, 0.14 eV lower), at a point near k = (0.04, 0.4, 0.1) (6 valleys, 0.14 eV lower), at a point near k = (0.17, −0.06, 1.48) (one valley, 0.16 eV lower) and further off at other points. Here k is in the reciprocal axes of the conventional cell. Valleys with a barrier of under 15 meV between them count as one.", "The highest power factor is sought among the dopings of 10¹⁷ to 10²¹ per cm³ that give the coefficient the carriers' own sign, and leave the Fermi level within 0.5 eV of the gap. At 300, 600 and 900 K it is still rising at one of those limits.", "The remaining notes are on the crystal's structure and ground state.", "The crystal lies 56 meV per atom above another structure of this formula, one from the Materials Project in space group P6_3cm."]}, "run_times": {"this_property": ["r²SCAN+SOC single point with band energies, 2 runs (10 atoms, 98 k-points): 13 s (bands at 60 k-points) and 33 s (bands at 301 k-points) on 16 vCPUs (Intel Xeon).", "BoltzTraP2, band interpolation and Boltzmann transport (10 atoms, 12 bands, 321 irreducible k-points): 9 s on 4 vCPUs (AMD EPYC).", "BoltzTraP2, band interpolation and search for valleys (10 atoms, 12 bands, 321 irreducible k-points): 3 s on 4 vCPUs (AMD EPYC).", "Together these used 13 vCPU-minutes."]}}